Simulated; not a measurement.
{"material": "amorphous SiO₂/largely crystalline HfO₂ with an oxide layer of 50% Tl and 50% Y", "family": "dipole layers between amorphous silica and largely crystalline hafnia", "design": {"dopant": "Y", "codopant": "Tl", "share": 50}, "added_cations_1e14_per_cm2": {"Tl": 3.63, "Y": 3.63}, "method": "Learned potentials made this structure. NEP89 quenched the two films, and PET-MAD relaxed them, and then, with every mass set to 25 u, melted the middle of the stack at 5000 K, held it at 3200 K for 4.5 ps, cooled it to 1400 K in 9 ps and then to 100 K, and relaxed it. r²SCAN at 500 eV (PAW, Γ point, dipole correction) then relaxed it for up to 12 steps, towards 0.12 eV/Å. Atoms tagged 0 stayed where the potentials put them, and those tagged 2 moved as one body. The undoped stacks' and crystalline oxides' values were calculated beforehand in the DFT code, with the same PAW files. A threshold shift is the vacuum step of a blank, which is the same stack with a layer of HfO₂, less this stack's.", "check_against_measurements": "This method missed its check: for six elements, differences between mean shifts were 0.32 V off, where 0.25 was allowed and predicting no change gives 0.44. That supports a large change's direction, and not its size. The other quantities are unchecked. No measured shift was compared for Tl. Measured with Y alone, in other stacks: −0.14 V for 0.1 nm of its oxide, and −0.22 V for 0.7 nm (Zheng et al., IEEE Transactions on Electron Devices, 2022).", "limits": "There is no silicon channel, gate metal or fixed charge, and the layer was put at the interface by hand. The potentials have no explicit long-range electrostatics. PET-MAD's energies favour large dipoles more than r²SCAN's do, so it probably exaggerates differences between layers. The slab's free faces can set its gap. The melt's height is fixed by an assumed volume for each oxide, which the added thickness mostly repeats.", "note": "This is one small glass. Its step scatters from glass to glass by 0.6 to 1.2 V, depending on the layer, so only the mean of many is a prediction. A state's shares are as the DFT code divides it among the atoms, and another division would give other shares.", "zero_of_the_shifts": "The blank only adds HfO₂ to HfO₂, which should shift nothing, yet its vacuum step lies 0.26 ± 0.05 V from that of the stack with no layer, for an unknown cause. So the zero of these shifts is unsure by about that much, and those from the blank were mostly more negative than the measured ones.", "threshold_shift_of_all_cells_V": {"mean": -0.823, "standard_error": 0.08, "cells": 124, "mean_from_the_stack_with_no_layer": -0.56}, "r2SCAN": {"vacuum_step_hafnia_less_silica_eV": -0.195, "slab_gap_eV": 2.825, "highest_filled_state_shares": {"Si": 0.0, "O": 0.65, "Hf": 0.04, "Y": 0.01, "Tl": 0.3}, "lowest_empty_state_shares": {"Si": 0.01, "O": 0.35, "Hf": 0.07, "Y": 0.08, "Tl": 0.51}, "threshold_shift_V": -1.646, "largest_force_left_eV_per_angstrom": 0.313, "dopants": {"Tl": {"effective_coordination_number": 3.54, "oxygen_bond_angstrom": 2.616, "share_of_its_oxygens_on_Si": 0.47, "share_of_its_oxygens_on_Hf": 0.47}, "Y": {"effective_coordination_number": 5.6, "oxygen_bond_angstrom": 2.275, "share_of_its_oxygens_on_Si": 0.35, "share_of_its_oxygens_on_Hf": 0.6}}, "Si_O_Si_bridges": 46, "oxygens_on_one_Si": 5, "O_O_bonds": 0}, "structure_from_the_learned_potentials": {"cell_angstrom": [10.5, 10.5, 29.0], "elements": "Si O O O O Si Si O O O Si O Si O O Si Si O Si Si O O O O O O O Si O O Si O O O O O O O Si O Si Si O O Si O Si O O O O Si O O O O Si O O O Si O O Si O O Si O O Si Si Si O O O O Hf O O Hf Hf O O O O O Hf O O O O O Hf O O O Hf O O O O O O Hf O O Hf Hf Hf O O O O O Hf O O Hf Hf Hf O O Hf O O Hf O O O O Hf Hf O O Hf O Hf O Hf Hf O Hf Hf O O O O O O Y O Tl Tl Tl Y Y Y O Tl O", "tags": "1111101001001000110101010100110100111100100110101001001000011110010110111121112112111211121211222122111121221212211111122222212121221122221222221111111111111111", "positions_angstrom": [[7.665, 4.441, 14.426], [9.179, 0.528, 14.239], [2.307, 0.52, 11.94], [8.101, 9.852, 12.16], [8.082, 4.534, 12.791], [1.683, 9.349, 5.831], [9.129, 6.972, 9.504], [3.358, 4.165, 8.427], [4.925, 0.256, 5.588], [5.792, 8.745, 9.826], [9.61, 0.079, 6.015], [5.833, 0.377, 8.055], [3.136, 1.853, 11.435], [0.012, 7.313, 8.707], [5.95, 8.423, 5.259], [5.747, 9.278, 8.325], [8.238, 1.998, 9.949], [2.294, 3.144, 11.899], [7.364, 8.308, 6.103], [5.963, 1.18, 12.056], [2.105, 6.207, 7.674], [0.156, 4.532, 12.265], [8.967, 1.576, 5.837], [8.924, 3.327, 10.6], [4.511, 8.769, 7.38], [3.4, 9.517, 10.297], [7.072, 8.589, 7.686], [4.584, 9.181, 5.786], [9.079, 0.649, 10.161], [0.16, 9.73, 11.694], [1.116, 0.447, 8.136], [4.591, 2.07, 12.171], [8.209, 4.13, 6.527], [3.106, 8.949, 5.108], [10.443, 8.424, 15.165], [2.606, 5.72, 12.275], [6.818, 1.805, 10.802], [5.4, 10.189, 11.913], [8.014, 2.541, 6.759], [8.266, 6.064, 8.428], [7.818, 10.341, 13.703], [0.682, 6.831, 7.302], [0.907, 7.991, 6.224], [1.866, 8.123, 11.551], [4.758, 9.056, 11.012], [1.533, 2.036, 8.121], [9.181, 9.755, 10.981], [8.243, 2.182, 8.331], [1.516, 4.929, 10.031], [2.145, 10.183, 7.143], [6.48, 2.259, 6.351], [1.821, 9.715, 10.941], [10.131, 0.107, 7.573], [10.202, 5.732, 6.647], [6.736, 1.128, 13.491], [7.892, 6.78, 5.934], [8.597, 5.654, 6.878], [3.987, 2.076, 7.161], [8.492, 9.428, 5.696], [8.789, 8.451, 10.091], [1.62, 4.57, 11.617], [3.508, 6.516, 9.927], [9.122, 5.997, 10.805], [5.31, 1.259, 6.792], [0.48, 10.253, 5.137], [3.434, 1.953, 9.839], [3.064, 2.584, 8.359], [1.178, 10.288, 9.575], [4.449, 7.733, 11.95], [2.675, 5.5, 8.994], [3.066, 7.041, 11.43], [9.174, 4.588, 11.599], [0.296, 8.118, 20.087], [6.119, 3.892, 14.456], [2.081, 9.435, 22.078], [7.335, 9.077, 14.499], [7.378, 9.93, 18.093], [5.536, 0.303, 18.258], [9.08, 9.435, 22.077], [2.377, 1.842, 16.462], [2.101, 6.918, 19.67], [3.832, 9.108, 23.891], [3.875, 5.498, 20.214], [3.972, 0.933, 15.694], [0.383, 0.274, 20.252], [2.077, 1.462, 21.877], [0.212, 4.332, 18.483], [0.307, 5.579, 20.189], [5.824, 3.087, 18.048], [5.58, 4.183, 22.077], [5.649, 5.666, 18.198], [9.081, 4.186, 22.08], [5.544, 7.018, 19.799], [2.107, 5.332, 18.271], [3.83, 1.416, 23.831], [0.329, 6.668, 23.842], [3.832, 0.047, 22.36], [9.031, 5.655, 18.207], [7.331, 6.666, 23.836], [2.082, 4.186, 22.075], [9.39, 0.477, 18.18], [7.412, 0.378, 20.091], [3.821, 0.43, 20.317], [5.537, 1.603, 19.71], [0.333, 3.857, 23.89], [7.232, 8.136, 19.742], [5.58, 7.962, 23.467], [0.33, 0.049, 22.361], [7.352, 4.322, 18.698], [7.329, 3.857, 23.892], [8.946, 3.116, 18.194], [0.33, 9.11, 23.89], [9.078, 1.463, 21.88], [3.652, 2.779, 19.416], [3.989, 4.401, 18.307], [7.309, 2.88, 20.1], [1.877, 0.582, 18.025], [9.088, 1.727, 19.781], [9.01, 7.078, 19.724], [9.08, 7.963, 23.468], [9.082, 6.714, 21.883], [3.832, 6.666, 23.839], [5.58, 2.711, 23.466], [5.578, 1.462, 21.881], [0.33, 1.416, 23.833], [2.133, 1.483, 19.841], [7.329, 9.108, 23.891], [6.664, 8.416, 17.076], [5.578, 6.71, 21.883], [9.197, 8.446, 18.035], [9.08, 2.711, 23.466], [2.08, 7.964, 23.471], [3.636, 3.496, 16.56], [7.359, 5.601, 20.256], [0.331, 5.301, 22.368], [5.581, 9.433, 22.075], [3.831, 5.3, 22.366], [7.331, 1.415, 23.838], [0.378, 9.461, 18.584], [7.331, 5.298, 22.365], [2.079, 6.714, 21.886], [2.081, 2.711, 23.463], [7.332, 0.049, 22.364], [3.83, 3.857, 23.891], [7.449, 0.834, 16.535], [1.663, 8.054, 17.972], [7.664, 5.95, 15.012], [1.033, 1.113, 15.245], [0.834, 3.164, 16.975], [8.403, 7.803, 15.862], [0.467, 2.818, 19.798], [1.652, 6.823, 15.808], [5.193, 6.261, 15.333], [5.561, 4.632, 11.969], [9.482, 1.808, 16.195], [0.541, 10.015, 13.946], [5.736, 2.085, 15.939], [8.596, 3.458, 15.243], [4.157, 9.156, 16.902], [3.865, 7.979, 19.56]]}, "structure_after_r2SCAN": {"cell_angstrom": [10.5, 10.5, 29.0], "elements": "Si O O O O Si Si O O O Si O Si O O Si Si O Si Si O O O O O O O Si O O Si O O O O O O O Si O Si Si O O Si O Si O O O O Si O O O O Si O O O Si O O Si O O Si O O Si Si Si O O O O Hf O O Hf Hf O O O O O Hf O O O O O Hf O O O Hf O O O O O O Hf O O Hf Hf Hf O O O O O Hf O O Hf Hf Hf O O Hf O O Hf O O O O Hf Hf O O Hf O Hf O Hf Hf O Hf Hf O O O O O O Y O Tl Tl Tl Y Y Y O Tl O", "tags": "1111101001001000110101010100110100111100100110101001001000011110010110111121112112111211121211222122111121221212211111122222212121221122221222221111111111111111", "positions_angstrom": [[7.742, 5.033, 14.368], [9.489, 1.036, 13.97], [2.315, 0.6, 11.949], [8.241, 9.933, 12.26], [8.15, 4.774, 12.76], [1.683, 9.349, 5.831], [9.142, 6.99, 9.508], [3.358, 4.165, 8.427], [4.925, 0.256, 5.588], [5.803, 8.781, 9.839], [9.61, 0.079, 6.015], [5.833, 0.377, 8.055], [3.218, 1.888, 11.426], [0.012, 7.313, 8.707], [5.95, 8.423, 5.259], [5.747, 9.278, 8.325], [8.261, 1.972, 9.947], [2.443, 3.211, 11.919], [7.364, 8.308, 6.103], [6.065, 1.154, 12.065], [2.105, 6.207, 7.674], [0.192, 4.418, 12.251], [8.967, 1.576, 5.837], [8.874, 3.321, 10.632], [4.511, 8.769, 7.38], [3.492, 9.676, 10.393], [7.072, 8.589, 7.686], [4.584, 9.181, 5.786], [9.153, 0.65, 10.16], [0.254, 9.782, 11.707], [1.116, 0.447, 8.136], [4.675, 2.001, 12.132], [8.209, 4.13, 6.527], [3.106, 8.949, 5.108], [10.892, 8.866, 15.039], [2.572, 5.782, 12.266], [6.834, 1.69, 10.723], [5.557, 10.117, 12.059], [8.014, 2.541, 6.759], [8.266, 6.064, 8.428], [8.136, 10.69, 13.734], [0.682, 6.831, 7.302], [0.907, 7.991, 6.224], [1.897, 8.134, 11.382], [4.822, 9.106, 11.07], [1.533, 2.036, 8.121], [9.26, 9.778, 11.033], [8.243, 2.182, 8.331], [1.526, 4.927, 10.032], [2.145, 10.183, 7.143], [6.48, 2.259, 6.351], [1.859, 9.752, 10.936], [10.131, 0.107, 7.573], [10.202, 5.732, 6.647], [6.932, 1.328, 13.43], [7.892, 6.78, 5.934], [8.597, 5.654, 6.878], [3.987, 2.076, 7.161], [8.492, 9.428, 5.696], [8.82, 8.456, 10.165], [1.656, 4.578, 11.62], [3.541, 6.511, 9.899], [9.274, 5.981, 10.753], [5.31, 1.259, 6.792], [0.48, 10.253, 5.137], [3.446, 1.959, 9.825], [3.064, 2.584, 8.359], [1.235, 10.272, 9.552], [4.444, 7.758, 11.942], [2.675, 5.5, 8.994], [3.082, 7.051, 11.381], [9.218, 4.599, 11.577], [1.112, 9.098, 19.788], [6.167, 4.642, 14.396], [2.877, 10.416, 21.738], [7.8, 9.509, 14.738], [8.091, 10.739, 17.973], [6.257, 1.267, 17.945], [9.876, 10.416, 21.736], [2.885, 2.653, 16.064], [2.922, 7.86, 19.342], [4.627, 10.089, 23.55], [4.606, 6.512, 19.859], [4.443, 1.821, 15.238], [1.176, 1.274, 19.92], [2.873, 2.443, 21.536], [0.967, 5.272, 18.012], [1.017, 6.536, 19.782], [6.54, 3.961, 17.822], [6.376, 5.164, 21.736], [6.403, 6.489, 17.872], [9.877, 5.167, 21.74], [6.449, 8.044, 19.287], [2.859, 6.268, 17.91], [4.626, 2.396, 23.49], [1.125, 7.649, 23.501], [4.628, 1.028, 22.02], [9.765, 6.648, 17.719], [8.126, 7.647, 23.496], [2.877, 5.167, 21.735], [10.128, 1.411, 17.9], [8.18, 1.349, 19.761], [4.599, 1.355, 19.965], [6.307, 2.573, 19.435], [1.129, 4.838, 23.55], [8.138, 9.141, 19.713], [6.376, 8.943, 23.126], [1.125, 1.03, 22.021], [8.092, 5.231, 18.348], [8.125, 4.838, 23.552], [9.701, 4.047, 17.866], [1.125, 10.091, 23.549], [9.874, 2.444, 21.54], [4.501, 3.806, 19.412], [4.744, 5.292, 18.104], [8.114, 3.847, 19.797], [2.642, 1.518, 17.724], [9.897, 2.706, 19.459], [9.84, 8.005, 19.459], [9.876, 8.944, 23.127], [9.877, 7.695, 21.542], [4.628, 7.647, 23.498], [6.376, 3.692, 23.126], [6.374, 2.442, 21.54], [1.126, 2.397, 23.493], [2.966, 2.467, 19.528], [8.124, 10.089, 23.551], [7.209, 8.967, 17.415], [6.374, 7.69, 21.543], [9.915, 9.396, 17.794], [9.876, 3.692, 23.126], [2.875, 8.944, 23.13], [4.178, 4.119, 16.599], [8.177, 6.566, 19.859], [1.127, 6.282, 22.027], [6.377, 10.414, 21.734], [4.627, 6.281, 22.025], [8.127, 2.396, 23.497], [1.135, 10.421, 18.296], [8.127, 6.279, 22.024], [2.875, 7.695, 21.545], [2.876, 3.692, 23.122], [8.127, 1.03, 22.023], [4.626, 4.838, 23.55], [8.117, 1.369, 16.273], [2.408, 9.004, 17.634], [8.105, 6.529, 14.841], [1.378, 1.664, 15.112], [1.379, 4.148, 16.376], [9.066, 8.178, 16.013], [1.306, 3.786, 19.316], [2.428, 7.587, 15.536], [5.921, 7.882, 14.68], [5.487, 4.693, 12.1], [9.956, 2.56, 15.92], [0.861, 10.534, 13.859], [6.306, 2.734, 15.893], [8.429, 3.941, 15.304], [4.722, 10.057, 16.834], [4.667, 8.938, 19.202]]}, "run_times": ["melt and quench of 2 cells with the learned potential PET-MAD, 64 runs (160 atoms): 2,143 to 5,660 s each on 4 vCPUs (AMD EPYC, Intel Xeon).", "r²SCAN relaxation, 124 runs (160 atoms): 97 to 1,588 s each on 16 vCPUs (AMD EPYC, Intel Xeon).", "HSE06 single point, 4 runs (160 atoms): 531 to 1,010 s each on 16 vCPUs (AMD EPYC, Intel Xeon)."]}